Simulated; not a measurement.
{"formula": "AgAu10Ga2", "space_group": "Fmmm", "property": "optical response and colour of a metal", "method": {"name": "r²SCAN", "program": "dft", "known_error": "In our tests on 21 metals, its reflectance near 633 nm missed the measured one by 4 percentage points in the median, but by 19 to 28 in copper, TiN and AuAl₂, and in an earlier test by 38 in VN."}, "notes": ["The spectrum is that of independent particles, without local fields or spin–orbit coupling. The free electrons' damping isn't calculated, but taken as 0.1 eV. The transitions between bands are smeared by 0.1 eV, and their lifetimes, which would smooth peaks and dips, are left out.", "A reflectance is a flat surface's at normal incidence, and the colour is that of its mirror reflection in daylight. They and ε are means over polarisations. The film is free-standing and has that mean ε, and the sunlight is AM1.5G. The sphere is far smaller than the wavelength, and a value for a range is a mean over photon energy.", "r²SCAN puts the filled d bands of Au too high, so any transitions from them begin too low, in a true metal by some tenths of an eV.", "The lowest plasmon is taken as the first energy at which ε₁ rises through zero with an ε₂ under 2, or under 5 if that zero is sharp."], "values": {"unscreened_plasma_energy_of_free_electrons_eV": 5.53, "least_unscreened_plasma_energy_over_polarisations_eV": 4.84, "polarisation_of_plasmon_and_onset": "along a", "lowest_plasmon_eV": null, "interband_onset_eV": null, "reflectance_percent": {"450 nm": 58, "550 nm": 69, "633 nm": 75, "650 nm": 75}, "permittivity_at_633_nm": {"ε1": -15, "ε2": 13}, "interband_ε2": {"0.5 eV": 91, "0.75 eV": 69, "1 eV": 39, "1.25 eV": 23, "1.5 eV": 20, "2 eV": 12, "3 eV": 7.3, "5 eV": 4.7}, "plasmonic_quality_−ε1/ε2_at_633_nm": 1.2, "colour_CIELAB": {"L*": 87, "a*": 1, "b*": 10, "C*": 10}, "sunlight_absorbed_by_an_opaque_piece_percent": 26, "daylight_through_a_10_nm_film_percent": 34, "width_of_hyperbolic_range_eV": 0.0, "absorption_of_a_small_sphere_in_water_um2_per_um3": {"400 to 700 nm": 24, "700 to 1350 nm": 3.2}, "mean_interband_ε2_from_800_to_2500_nm": 44}, "structure": {"cell": {"a": 5.624, "b": 12.151, "c": 14.406}, "sites": [["Ag", "4a", 0, 0, 0], ["Au", "8e", 0.25, 0.25, 0], ["Au", "16m", 0, 0.1257, 0.3627], ["Au", "16m", 0, 0.1418, 0.1504], ["Ga", "8d", 0.25, 0, 0.25]], "relaxed_in": "r²SCAN", "starting_structure": "a calculated one from the Alexandria database"}, "ground_state": {"method": "r²SCAN", "program": "dft", "energy_above_hull_meV_per_atom": 79, "magnetic_order": "none"}, "notes_on_the_results": {"notes": ["The free electrons' plasma energy is 5.53 eV (6.3 along a, 5.4 along b and 4.8 along c). The plasmon is given for light polarised along a, where the crystal conducts best. That polarisation's ε₁ first rises through zero at 5.05 eV, but with an ε₂ of 4.6 that is too damped to count as a plasmon. With such a loss a zero counts only if its width is under a fifth of its energy, and this one's width is 4.69 eV. That polarisation has no plasmon up to 22 eV.", "For light polarised along a, the ε₂ of the transitions between bands is already over 1 at 0.3 eV, the lowest energy that is looked at, so no onset is given.", "At 633 nm, by axis, ε is −18 + 7.4i along a, −12 + 18i along b and −16 + 13i along c. Depending on the polarisation, it reflects 84% along a, 67% along b and 75% along c, a contrast of 17 points.", "The absorption of a small sphere of it in water has no strong, clear peak between 0.5 and 5 eV, but rises to 80 μm² per μm³ by 5 eV. The sphere's plasmon needs ε₁ near −3.5 and a small ε₂.", "From 6.60 eV to 8 eV, the highest that is looked at, ε₁ is negative for one polarisation and positive for another, and that is the widest of several such stretches. But to count as hyperbolic it has to be larger in size than ε₂ in both, and no such range is 0.05 eV wide. Within that stretch it comes nearest at 7.59 eV, where ε is −0.25 + 3.8i along a, 0.25 + 3.8i along b and 0.14 + 3.7i along c."]}, "run_times": {"this_property": ["r²SCAN single point with independent-particle optics (13 atoms, 256 k-points, 128-point k-mesh for the optics, 191 bands, k·p interpolation between the k-points): 9.2 min on 4 vCPUs (Intel Xeon)."]}}